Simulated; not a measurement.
{"series": "Trapped holes in amorphous In–Ga–Zn oxides in which Zn is 5/6 of the cations", "what_changes": "how much of the rest is Ga, in place of In, and the rate of cooling where the members' names differ in it", "about": "These values are gathered from the members' own records, and the series may have further members that aren't given here. A pair of members is compared in the methods that have both. The methods disagree on it if two put it in opposite orders, each by more than any stated margin, and it's otherwise too close to tell if one is within that margin. Signs are counted likewise. A percentage is null where the mean size is within the margin. Agreement between methods doesn't show that they're right.", "quantities": [{"quantity": "the mean over sites of the level (+2/0) from the conduction edge, in eV", "methods_and_checks": ["Plane-wave PAW DFT in our DFT code, in periodic amorphous cells of about 72 metal atoms that a learned potential quenched and r²SCAN relaxed. r²SCAN found the structures, and the hybrids are single points there. DD-PBE0 has 1/ε∞ of exact exchange, and HISS is a double range-separated hybrid. Each site is an O that was chosen for having the largest share of its cell's highest filled level in r²SCAN. \"HSE06, relaxed\" is no single point, but has each structure converged again in HSE06. At each charge DFT relaxed starting structures about the site. Where a first round of those gave a form of the wanted sort, with an even number of electrons, a learned potential proposed more. The lowest form of that sort was taken, which needn't be the lowest in the cell. Where hops were searched, it then settled, step by step, into any lower minimum that it reaches with its charge kept, either over less than 0.2 eV or, if that minimum is no hop away, by a way no higher than its lowest hop. The film wasn't annealed about it. No atom comes or goes, and charge 0 is the perfect film. At +2 two O are bonded, as a peroxide. The first starts lay within about 3.5 Å of the chosen O, and were followed wherever they relaxed to. At +1 one hole is trapped, within 4.2 Å of the chosen O, and may lie on other atoms. A single hole counts as trapped if two atoms have at least 0.45 of its spin in r²SCAN, by Hirshfeld's moments. r²SCAN tends to spread a hole, and to distort the film too little about it. It may find none where a hybrid would, and the hybrids' single points may bind one too weakly. That, or a missed form, would make the correlation energy U too low. So a hole was also relaxed in HSE06 directly, with the metals pushed back from one O near the defect, and the spin set there. It began from r²SCAN's lowest minimum, or from the form with no hole, and r²SCAN's starts may include its result. In \"HSE06, relaxed\", levels and comparisons between sites take the lower of the two forms, unless that hole went over 4.2 Å away. Where it's over 0.1 eV the lower, those comparisons leave out the other methods' values that involve this charge, as a film's means always do. They leave out those values in every method where HSE06's hole didn't stay at the defect, and r²SCAN's lies over 0.2 eV above one that spread or went elsewhere. A formation energy has the Fermi level at the same method's conduction edge and has Kumagai and Oba's correction for a charge's images. A level (q/q′) is the Fermi level at which those charges' lowest forms tie. Unless they say otherwise, levels are counted from the same method's conduction edge in the perfect cell, with its atoms at rest, so a positive one is in the band. The valence edge is that cell's highest filled level, and a level under it means that the holes would rather be in the band. Two charges' forms may lie at different places, and what is calculated from both then includes the energy of that move. A site that has no such form, as one that traps nothing, has no value. Two sites that lead to one form count once. The methods share their sites, so they can agree on a difference that is only the sites' scatter. At 30 sites of ten such defects in three compositions, r²SCAN's search was repeated with up to twice the starts and other random shakes. Of their 55 forms, 51 kept their energy within 0.05 eV. The other four differed by 0.3 to 0.5 eV (20 to 35% of r²SCAN's mean gap), two each way, so a search can miss a lower form. In cells four times as large, relaxed again in r²SCAN at the lower cutoff and with no new search, 55 formation energies moved by 0.13 eV, and 39 levels by 0.12 (root mean squares; both about 9% of that gap). Those of charged added O, of two holes and of two trapped electrons moved by up to 0.5. One lone hole spread further there. At the same structures, 16 r²SCAN levels differed in VASP by 0.04 eV, and 47 formation energies by 0.08 (root mean squares; 3 and 6% of that gap). From each method's conduction edge, 27 two-electron levels of added O, and of N, F or Cl in an O's place, lay on average 0.60 eV higher in r²SCAN than in the RPA with G₀W₀'s edge, and 0.42 higher in HSE06 (20 and 14% of G₀W₀'s gap). DD-PBE0's and HISS's differed from the RPA's by 2 and 4% of it (root mean squares). No energy or level of this defect in an amorphous film was compared with a measurement, so those and their trends with composition are unchecked. We found no sound measured energy of a peroxide of In, Ga or Zn. In crystals, the enthalpies of making Li₂O₂, SrO₂ and BaO₂ from their metals' oxides and O₂ were compared with measured ones, at 298 K and with r²SCAN's harmonic modes. HSE06's were too high by 0.29 eV for each added O (a root mean square; 49% of their size), which misses our bar of 0.2 eV, DD-PBE0's by 49%, HISS's by 41% and r²SCAN's by 27%. HSE06's changes between metals were off by 17% of the measured changes, within our bar of 50%. In crystalline β-Ga₂O₃ a spin resonance is put down to a hole that traps itself on one O, though that is disputed. r²SCAN's search found none there, which is a miss. HSE06's direct relaxation was added after that, and so doesn't count, but traps one, with its level 0.14 eV (3% of the gap) over the valence edge. HSE06's gap of amorphous InGaZnO₄ is 21% under measured ones, and DD-PBE0's and HISS's are 8 to 9% over."], "members": [{"member": "In:Ga:Zn = 1:0:5, cooled at 30 K/ps", "note": "Over 6 of 6 sites, with a standard error of about 0.08.", "r²SCAN": -1.21, "HSE06": -1.4, "DD-PBE0": -1.72, "HISS": -1.85, "HSE06, relaxed": -1.41}, {"member": "In:Ga:Zn = 0:1:5, cooled at 30 K/ps", "note": "Over 7 of 7 sites, with a standard error of about 0.08.", "r²SCAN": -1.57, "HSE06": -1.83, "DD-PBE0": -2.3, "HISS": -2.28, "HSE06, relaxed": -1.84}], "agreement": {"margin": 0.11, "all methods": {"on_each_member's_sign": {"agree": 2, "disagree": 0}, "on_each_pair's_order": {"agree": 1, "disagree": 0}}, "HSE06 against r²SCAN": {"on_each_member's_sign": {"agree": 2, "disagree": 0}, "on_each_pair's_order": {"agree": 1, "disagree": 0}, "mean_difference": -0.225, "mean_absolute_difference_as_percent_of_the_mean_size": 16.2, "mean_absolute_difference_in_changes_between_members_as_percent_of_their_mean_size": 19.4}, "DD-PBE0 against r²SCAN": {"on_each_member's_sign": {"agree": 2, "disagree": 0}, "on_each_pair's_order": {"agree": 1, "disagree": 0}, "mean_difference": -0.62, "mean_absolute_difference_as_percent_of_the_mean_size": 44.6, "mean_absolute_difference_in_changes_between_members_as_percent_of_their_mean_size": 61.1}, "HISS against r²SCAN": {"on_each_member's_sign": {"agree": 2, "disagree": 0}, "on_each_pair's_order": {"agree": 1, "disagree": 0}, "mean_difference": -0.675, "mean_absolute_difference_as_percent_of_the_mean_size": 48.6, "mean_absolute_difference_in_changes_between_members_as_percent_of_their_mean_size": 19.4}, "HSE06, relaxed against r²SCAN": {"on_each_member's_sign": {"agree": 2, "disagree": 0}, "on_each_pair's_order": {"agree": 1, "disagree": 0}, "mean_difference": -0.235, "mean_absolute_difference_as_percent_of_the_mean_size": 16.9, "mean_absolute_difference_in_changes_between_members_as_percent_of_their_mean_size": 19.4}}}, {"quantity": "the mean over sites of the level (+2/+1) from the conduction edge, in eV", "methods_and_checks": ["Plane-wave PAW DFT in our DFT code, in periodic amorphous cells of about 72 metal atoms that a learned potential quenched and r²SCAN relaxed. r²SCAN found the structures, and the hybrids are single points there. DD-PBE0 has 1/ε∞ of exact exchange, and HISS is a double range-separated hybrid. Each site is an O that was chosen for having the largest share of its cell's highest filled level in r²SCAN. \"HSE06, relaxed\" is no single point, but has each structure converged again in HSE06. At each charge DFT relaxed starting structures about the site. Where a first round of those gave a form of the wanted sort, with an even number of electrons, a learned potential proposed more. The lowest form of that sort was taken, which needn't be the lowest in the cell. Where hops were searched, it then settled, step by step, into any lower minimum that it reaches with its charge kept, either over less than 0.2 eV or, if that minimum is no hop away, by a way no higher than its lowest hop. The film wasn't annealed about it. No atom comes or goes, and charge 0 is the perfect film. At +2 two O are bonded, as a peroxide. The first starts lay within about 3.5 Å of the chosen O, and were followed wherever they relaxed to. At +1 one hole is trapped, within 4.2 Å of the chosen O, and may lie on other atoms. A single hole counts as trapped if two atoms have at least 0.45 of its spin in r²SCAN, by Hirshfeld's moments. r²SCAN tends to spread a hole, and to distort the film too little about it. It may find none where a hybrid would, and the hybrids' single points may bind one too weakly. That, or a missed form, would make the correlation energy U too low. So a hole was also relaxed in HSE06 directly, with the metals pushed back from one O near the defect, and the spin set there. It began from r²SCAN's lowest minimum, or from the form with no hole, and r²SCAN's starts may include its result. In \"HSE06, relaxed\", levels and comparisons between sites take the lower of the two forms, unless that hole went over 4.2 Å away. Where it's over 0.1 eV the lower, those comparisons leave out the other methods' values that involve this charge, as a film's means always do. They leave out those values in every method where HSE06's hole didn't stay at the defect, and r²SCAN's lies over 0.2 eV above one that spread or went elsewhere. A formation energy has the Fermi level at the same method's conduction edge and has Kumagai and Oba's correction for a charge's images. A level (q/q′) is the Fermi level at which those charges' lowest forms tie. Unless they say otherwise, levels are counted from the same method's conduction edge in the perfect cell, with its atoms at rest, so a positive one is in the band. The valence edge is that cell's highest filled level, and a level under it means that the holes would rather be in the band. Two charges' forms may lie at different places, and what is calculated from both then includes the energy of that move. A site that has no such form, as one that traps nothing, has no value. Two sites that lead to one form count once. The methods share their sites, so they can agree on a difference that is only the sites' scatter. At 30 sites of ten such defects in three compositions, r²SCAN's search was repeated with up to twice the starts and other random shakes. Of their 55 forms, 51 kept their energy within 0.05 eV. The other four differed by 0.3 to 0.5 eV (20 to 35% of r²SCAN's mean gap), two each way, so a search can miss a lower form. In cells four times as large, relaxed again in r²SCAN at the lower cutoff and with no new search, 55 formation energies moved by 0.13 eV, and 39 levels by 0.12 (root mean squares; both about 9% of that gap). Those of charged added O, of two holes and of two trapped electrons moved by up to 0.5. One lone hole spread further there. At the same structures, 16 r²SCAN levels differed in VASP by 0.04 eV, and 47 formation energies by 0.08 (root mean squares; 3 and 6% of that gap). From each method's conduction edge, 27 two-electron levels of added O, and of N, F or Cl in an O's place, lay on average 0.60 eV higher in r²SCAN than in the RPA with G₀W₀'s edge, and 0.42 higher in HSE06 (20 and 14% of G₀W₀'s gap). DD-PBE0's and HISS's differed from the RPA's by 2 and 4% of it (root mean squares). No energy or level of this defect in an amorphous film was compared with a measurement, so those and their trends with composition are unchecked. We found no sound measured energy of a peroxide of In, Ga or Zn. In crystals, the enthalpies of making Li₂O₂, SrO₂ and BaO₂ from their metals' oxides and O₂ were compared with measured ones, at 298 K and with r²SCAN's harmonic modes. HSE06's were too high by 0.29 eV for each added O (a root mean square; 49% of their size), which misses our bar of 0.2 eV, DD-PBE0's by 49%, HISS's by 41% and r²SCAN's by 27%. HSE06's changes between metals were off by 17% of the measured changes, within our bar of 50%. In crystalline β-Ga₂O₃ a spin resonance is put down to a hole that traps itself on one O, though that is disputed. r²SCAN's search found none there, which is a miss. HSE06's direct relaxation was added after that, and so doesn't count, but traps one, with its level 0.14 eV (3% of the gap) over the valence edge. HSE06's gap of amorphous InGaZnO₄ is 21% under measured ones, and DD-PBE0's and HISS's are 8 to 9% over."], "members": [{"member": "In:Ga:Zn = 1:0:5, cooled at 30 K/ps", "note": "Over 6 of 6 sites, with a standard error of about 0.09.", "HSE06, relaxed": -1.15}, {"member": "In:Ga:Zn = 0:1:5, cooled at 30 K/ps", "note": "Over 7 of 7 sites, with a standard error of about 0.16.", "HSE06, relaxed": -1.47}]}, {"quantity": "the mean over sites of the level (+1/0) from the conduction edge, in eV", "methods_and_checks": ["Plane-wave PAW DFT in our DFT code, in periodic amorphous cells of about 72 metal atoms that a learned potential quenched and r²SCAN relaxed. r²SCAN found the structures, and the hybrids are single points there. DD-PBE0 has 1/ε∞ of exact exchange, and HISS is a double range-separated hybrid. Each site is an O that was chosen for having the largest share of its cell's highest filled level in r²SCAN. \"HSE06, relaxed\" is no single point, but has each structure converged again in HSE06. At each charge DFT relaxed starting structures about the site. Where a first round of those gave a form of the wanted sort, with an even number of electrons, a learned potential proposed more. The lowest form of that sort was taken, which needn't be the lowest in the cell. Where hops were searched, it then settled, step by step, into any lower minimum that it reaches with its charge kept, either over less than 0.2 eV or, if that minimum is no hop away, by a way no higher than its lowest hop. The film wasn't annealed about it. No atom comes or goes, and charge 0 is the perfect film. At +2 two O are bonded, as a peroxide. The first starts lay within about 3.5 Å of the chosen O, and were followed wherever they relaxed to. At +1 one hole is trapped, within 4.2 Å of the chosen O, and may lie on other atoms. A single hole counts as trapped if two atoms have at least 0.45 of its spin in r²SCAN, by Hirshfeld's moments. r²SCAN tends to spread a hole, and to distort the film too little about it. It may find none where a hybrid would, and the hybrids' single points may bind one too weakly. That, or a missed form, would make the correlation energy U too low. So a hole was also relaxed in HSE06 directly, with the metals pushed back from one O near the defect, and the spin set there. It began from r²SCAN's lowest minimum, or from the form with no hole, and r²SCAN's starts may include its result. In \"HSE06, relaxed\", levels and comparisons between sites take the lower of the two forms, unless that hole went over 4.2 Å away. Where it's over 0.1 eV the lower, those comparisons leave out the other methods' values that involve this charge, as a film's means always do. They leave out those values in every method where HSE06's hole didn't stay at the defect, and r²SCAN's lies over 0.2 eV above one that spread or went elsewhere. A formation energy has the Fermi level at the same method's conduction edge and has Kumagai and Oba's correction for a charge's images. A level (q/q′) is the Fermi level at which those charges' lowest forms tie. Unless they say otherwise, levels are counted from the same method's conduction edge in the perfect cell, with its atoms at rest, so a positive one is in the band. The valence edge is that cell's highest filled level, and a level under it means that the holes would rather be in the band. Two charges' forms may lie at different places, and what is calculated from both then includes the energy of that move. A site that has no such form, as one that traps nothing, has no value. Two sites that lead to one form count once. The methods share their sites, so they can agree on a difference that is only the sites' scatter. At 30 sites of ten such defects in three compositions, r²SCAN's search was repeated with up to twice the starts and other random shakes. Of their 55 forms, 51 kept their energy within 0.05 eV. The other four differed by 0.3 to 0.5 eV (20 to 35% of r²SCAN's mean gap), two each way, so a search can miss a lower form. In cells four times as large, relaxed again in r²SCAN at the lower cutoff and with no new search, 55 formation energies moved by 0.13 eV, and 39 levels by 0.12 (root mean squares; both about 9% of that gap). Those of charged added O, of two holes and of two trapped electrons moved by up to 0.5. One lone hole spread further there. At the same structures, 16 r²SCAN levels differed in VASP by 0.04 eV, and 47 formation energies by 0.08 (root mean squares; 3 and 6% of that gap). From each method's conduction edge, 27 two-electron levels of added O, and of N, F or Cl in an O's place, lay on average 0.60 eV higher in r²SCAN than in the RPA with G₀W₀'s edge, and 0.42 higher in HSE06 (20 and 14% of G₀W₀'s gap). DD-PBE0's and HISS's differed from the RPA's by 2 and 4% of it (root mean squares). No energy or level of this defect in an amorphous film was compared with a measurement, so those and their trends with composition are unchecked. We found no sound measured energy of a peroxide of In, Ga or Zn. In crystals, the enthalpies of making Li₂O₂, SrO₂ and BaO₂ from their metals' oxides and O₂ were compared with measured ones, at 298 K and with r²SCAN's harmonic modes. HSE06's were too high by 0.29 eV for each added O (a root mean square; 49% of their size), which misses our bar of 0.2 eV, DD-PBE0's by 49%, HISS's by 41% and r²SCAN's by 27%. HSE06's changes between metals were off by 17% of the measured changes, within our bar of 50%. In crystalline β-Ga₂O₃ a spin resonance is put down to a hole that traps itself on one O, though that is disputed. r²SCAN's search found none there, which is a miss. HSE06's direct relaxation was added after that, and so doesn't count, but traps one, with its level 0.14 eV (3% of the gap) over the valence edge. HSE06's gap of amorphous InGaZnO₄ is 21% under measured ones, and DD-PBE0's and HISS's are 8 to 9% over."], "members": [{"member": "In:Ga:Zn = 1:0:5, cooled at 30 K/ps", "note": "Over 6 of 6 sites, with a standard error of about 0.08.", "HSE06, relaxed": -1.67}, {"member": "In:Ga:Zn = 0:1:5, cooled at 30 K/ps", "note": "Over 7 of 7 sites, with a standard error of about 0.06.", "HSE06, relaxed": -2.2}]}, {"quantity": "the mean over sites of the level (+2/0) over the valence edge, in eV", "methods_and_checks": ["Plane-wave PAW DFT in our DFT code, in periodic amorphous cells of about 72 metal atoms that a learned potential quenched and r²SCAN relaxed. r²SCAN found the structures, and the hybrids are single points there. DD-PBE0 has 1/ε∞ of exact exchange, and HISS is a double range-separated hybrid. Each site is an O that was chosen for having the largest share of its cell's highest filled level in r²SCAN. \"HSE06, relaxed\" is no single point, but has each structure converged again in HSE06. At each charge DFT relaxed starting structures about the site. Where a first round of those gave a form of the wanted sort, with an even number of electrons, a learned potential proposed more. The lowest form of that sort was taken, which needn't be the lowest in the cell. Where hops were searched, it then settled, step by step, into any lower minimum that it reaches with its charge kept, either over less than 0.2 eV or, if that minimum is no hop away, by a way no higher than its lowest hop. The film wasn't annealed about it. No atom comes or goes, and charge 0 is the perfect film. At +2 two O are bonded, as a peroxide. The first starts lay within about 3.5 Å of the chosen O, and were followed wherever they relaxed to. At +1 one hole is trapped, within 4.2 Å of the chosen O, and may lie on other atoms. A single hole counts as trapped if two atoms have at least 0.45 of its spin in r²SCAN, by Hirshfeld's moments. r²SCAN tends to spread a hole, and to distort the film too little about it. It may find none where a hybrid would, and the hybrids' single points may bind one too weakly. That, or a missed form, would make the correlation energy U too low. So a hole was also relaxed in HSE06 directly, with the metals pushed back from one O near the defect, and the spin set there. It began from r²SCAN's lowest minimum, or from the form with no hole, and r²SCAN's starts may include its result. In \"HSE06, relaxed\", levels and comparisons between sites take the lower of the two forms, unless that hole went over 4.2 Å away. Where it's over 0.1 eV the lower, those comparisons leave out the other methods' values that involve this charge, as a film's means always do. They leave out those values in every method where HSE06's hole didn't stay at the defect, and r²SCAN's lies over 0.2 eV above one that spread or went elsewhere. A formation energy has the Fermi level at the same method's conduction edge and has Kumagai and Oba's correction for a charge's images. A level (q/q′) is the Fermi level at which those charges' lowest forms tie. Unless they say otherwise, levels are counted from the same method's conduction edge in the perfect cell, with its atoms at rest, so a positive one is in the band. The valence edge is that cell's highest filled level, and a level under it means that the holes would rather be in the band. Two charges' forms may lie at different places, and what is calculated from both then includes the energy of that move. A site that has no such form, as one that traps nothing, has no value. Two sites that lead to one form count once. The methods share their sites, so they can agree on a difference that is only the sites' scatter. At 30 sites of ten such defects in three compositions, r²SCAN's search was repeated with up to twice the starts and other random shakes. Of their 55 forms, 51 kept their energy within 0.05 eV. The other four differed by 0.3 to 0.5 eV (20 to 35% of r²SCAN's mean gap), two each way, so a search can miss a lower form. In cells four times as large, relaxed again in r²SCAN at the lower cutoff and with no new search, 55 formation energies moved by 0.13 eV, and 39 levels by 0.12 (root mean squares; both about 9% of that gap). Those of charged added O, of two holes and of two trapped electrons moved by up to 0.5. One lone hole spread further there. At the same structures, 16 r²SCAN levels differed in VASP by 0.04 eV, and 47 formation energies by 0.08 (root mean squares; 3 and 6% of that gap). From each method's conduction edge, 27 two-electron levels of added O, and of N, F or Cl in an O's place, lay on average 0.60 eV higher in r²SCAN than in the RPA with G₀W₀'s edge, and 0.42 higher in HSE06 (20 and 14% of G₀W₀'s gap). DD-PBE0's and HISS's differed from the RPA's by 2 and 4% of it (root mean squares). No energy or level of this defect in an amorphous film was compared with a measurement, so those and their trends with composition are unchecked. We found no sound measured energy of a peroxide of In, Ga or Zn. In crystals, the enthalpies of making Li₂O₂, SrO₂ and BaO₂ from their metals' oxides and O₂ were compared with measured ones, at 298 K and with r²SCAN's harmonic modes. HSE06's were too high by 0.29 eV for each added O (a root mean square; 49% of their size), which misses our bar of 0.2 eV, DD-PBE0's by 49%, HISS's by 41% and r²SCAN's by 27%. HSE06's changes between metals were off by 17% of the measured changes, within our bar of 50%. In crystalline β-Ga₂O₃ a spin resonance is put down to a hole that traps itself on one O, though that is disputed. r²SCAN's search found none there, which is a miss. HSE06's direct relaxation was added after that, and so doesn't count, but traps one, with its level 0.14 eV (3% of the gap) over the valence edge. HSE06's gap of amorphous InGaZnO₄ is 21% under measured ones, and DD-PBE0's and HISS's are 8 to 9% over."], "members": [{"member": "In:Ga:Zn = 1:0:5, cooled at 30 K/ps", "note": "Over 6 of 6 sites, with a standard error of about 0.06.", "r²SCAN": -0.29, "HSE06": 0.64, "DD-PBE0": 1.04, "HISS": 1.08, "HSE06, relaxed": 0.66}, {"member": "In:Ga:Zn = 0:1:5, cooled at 30 K/ps", "note": "Over 7 of 7 sites, with a standard error of about 0.08.", "r²SCAN": -0.23, "HSE06": 0.7, "DD-PBE0": 1.31, "HISS": 1.14, "HSE06, relaxed": 0.72}], "agreement": {"margin": 0.12, "all methods": {"on_each_member's_sign": {"agree": 0, "disagree": 2}, "on_each_pair's_order": {"agree": 0, "disagree": 0, "too_close_to_tell": 1}}, "HSE06 against r²SCAN": {"on_each_member's_sign": {"agree": 0, "disagree": 2}, "on_each_pair's_order": {"agree": 0, "disagree": 0, "too_close_to_tell": 1}, "mean_difference": 0.93, "mean_absolute_difference_as_percent_of_the_mean_size": 357.7, "mean_absolute_difference_in_changes_between_members_as_percent_of_their_mean_size": null}, "DD-PBE0 against r²SCAN": {"on_each_member's_sign": {"agree": 0, "disagree": 2}, "on_each_pair's_order": {"agree": 0, "disagree": 0, "too_close_to_tell": 1}, "mean_difference": 1.44, "mean_absolute_difference_as_percent_of_the_mean_size": 551.9, "mean_absolute_difference_in_changes_between_members_as_percent_of_their_mean_size": null}, "HISS against r²SCAN": {"on_each_member's_sign": {"agree": 0, "disagree": 2}, "on_each_pair's_order": {"agree": 0, "disagree": 0, "too_close_to_tell": 1}, "mean_difference": 1.37, "mean_absolute_difference_as_percent_of_the_mean_size": 526.9, "mean_absolute_difference_in_changes_between_members_as_percent_of_their_mean_size": null}, "HSE06, relaxed against r²SCAN": {"on_each_member's_sign": {"agree": 0, "disagree": 2}, "on_each_pair's_order": {"agree": 0, "disagree": 0, "too_close_to_tell": 1}, "mean_difference": 0.95, "mean_absolute_difference_as_percent_of_the_mean_size": 365.4, "mean_absolute_difference_in_changes_between_members_as_percent_of_their_mean_size": null}}}, {"quantity": "the mean over sites of the level (+2/+1) over the valence edge, in eV", "methods_and_checks": ["Plane-wave PAW DFT in our DFT code, in periodic amorphous cells of about 72 metal atoms that a learned potential quenched and r²SCAN relaxed. r²SCAN found the structures, and the hybrids are single points there. DD-PBE0 has 1/ε∞ of exact exchange, and HISS is a double range-separated hybrid. Each site is an O that was chosen for having the largest share of its cell's highest filled level in r²SCAN. \"HSE06, relaxed\" is no single point, but has each structure converged again in HSE06. At each charge DFT relaxed starting structures about the site. Where a first round of those gave a form of the wanted sort, with an even number of electrons, a learned potential proposed more. The lowest form of that sort was taken, which needn't be the lowest in the cell. Where hops were searched, it then settled, step by step, into any lower minimum that it reaches with its charge kept, either over less than 0.2 eV or, if that minimum is no hop away, by a way no higher than its lowest hop. The film wasn't annealed about it. No atom comes or goes, and charge 0 is the perfect film. At +2 two O are bonded, as a peroxide. The first starts lay within about 3.5 Å of the chosen O, and were followed wherever they relaxed to. At +1 one hole is trapped, within 4.2 Å of the chosen O, and may lie on other atoms. A single hole counts as trapped if two atoms have at least 0.45 of its spin in r²SCAN, by Hirshfeld's moments. r²SCAN tends to spread a hole, and to distort the film too little about it. It may find none where a hybrid would, and the hybrids' single points may bind one too weakly. That, or a missed form, would make the correlation energy U too low. So a hole was also relaxed in HSE06 directly, with the metals pushed back from one O near the defect, and the spin set there. It began from r²SCAN's lowest minimum, or from the form with no hole, and r²SCAN's starts may include its result. In \"HSE06, relaxed\", levels and comparisons between sites take the lower of the two forms, unless that hole went over 4.2 Å away. Where it's over 0.1 eV the lower, those comparisons leave out the other methods' values that involve this charge, as a film's means always do. They leave out those values in every method where HSE06's hole didn't stay at the defect, and r²SCAN's lies over 0.2 eV above one that spread or went elsewhere. A formation energy has the Fermi level at the same method's conduction edge and has Kumagai and Oba's correction for a charge's images. A level (q/q′) is the Fermi level at which those charges' lowest forms tie. Unless they say otherwise, levels are counted from the same method's conduction edge in the perfect cell, with its atoms at rest, so a positive one is in the band. The valence edge is that cell's highest filled level, and a level under it means that the holes would rather be in the band. Two charges' forms may lie at different places, and what is calculated from both then includes the energy of that move. A site that has no such form, as one that traps nothing, has no value. Two sites that lead to one form count once. The methods share their sites, so they can agree on a difference that is only the sites' scatter. At 30 sites of ten such defects in three compositions, r²SCAN's search was repeated with up to twice the starts and other random shakes. Of their 55 forms, 51 kept their energy within 0.05 eV. The other four differed by 0.3 to 0.5 eV (20 to 35% of r²SCAN's mean gap), two each way, so a search can miss a lower form. In cells four times as large, relaxed again in r²SCAN at the lower cutoff and with no new search, 55 formation energies moved by 0.13 eV, and 39 levels by 0.12 (root mean squares; both about 9% of that gap). Those of charged added O, of two holes and of two trapped electrons moved by up to 0.5. One lone hole spread further there. At the same structures, 16 r²SCAN levels differed in VASP by 0.04 eV, and 47 formation energies by 0.08 (root mean squares; 3 and 6% of that gap). From each method's conduction edge, 27 two-electron levels of added O, and of N, F or Cl in an O's place, lay on average 0.60 eV higher in r²SCAN than in the RPA with G₀W₀'s edge, and 0.42 higher in HSE06 (20 and 14% of G₀W₀'s gap). DD-PBE0's and HISS's differed from the RPA's by 2 and 4% of it (root mean squares). No energy or level of this defect in an amorphous film was compared with a measurement, so those and their trends with composition are unchecked. We found no sound measured energy of a peroxide of In, Ga or Zn. In crystals, the enthalpies of making Li₂O₂, SrO₂ and BaO₂ from their metals' oxides and O₂ were compared with measured ones, at 298 K and with r²SCAN's harmonic modes. HSE06's were too high by 0.29 eV for each added O (a root mean square; 49% of their size), which misses our bar of 0.2 eV, DD-PBE0's by 49%, HISS's by 41% and r²SCAN's by 27%. HSE06's changes between metals were off by 17% of the measured changes, within our bar of 50%. In crystalline β-Ga₂O₃ a spin resonance is put down to a hole that traps itself on one O, though that is disputed. r²SCAN's search found none there, which is a miss. HSE06's direct relaxation was added after that, and so doesn't count, but traps one, with its level 0.14 eV (3% of the gap) over the valence edge. HSE06's gap of amorphous InGaZnO₄ is 21% under measured ones, and DD-PBE0's and HISS's are 8 to 9% over."], "members": [{"member": "In:Ga:Zn = 1:0:5, cooled at 30 K/ps", "note": "Over 6 of 6 sites, with a standard error of about 0.09.", "HSE06, relaxed": 0.92}, {"member": "In:Ga:Zn = 0:1:5, cooled at 30 K/ps", "note": "Over 7 of 7 sites, with a standard error of about 0.17.", "HSE06, relaxed": 1.09}]}, {"quantity": "the mean over sites of the level (+1/0) over the valence edge, in eV", "methods_and_checks": ["Plane-wave PAW DFT in our DFT code, in periodic amorphous cells of about 72 metal atoms that a learned potential quenched and r²SCAN relaxed. r²SCAN found the structures, and the hybrids are single points there. DD-PBE0 has 1/ε∞ of exact exchange, and HISS is a double range-separated hybrid. Each site is an O that was chosen for having the largest share of its cell's highest filled level in r²SCAN. \"HSE06, relaxed\" is no single point, but has each structure converged again in HSE06. At each charge DFT relaxed starting structures about the site. Where a first round of those gave a form of the wanted sort, with an even number of electrons, a learned potential proposed more. The lowest form of that sort was taken, which needn't be the lowest in the cell. Where hops were searched, it then settled, step by step, into any lower minimum that it reaches with its charge kept, either over less than 0.2 eV or, if that minimum is no hop away, by a way no higher than its lowest hop. The film wasn't annealed about it. No atom comes or goes, and charge 0 is the perfect film. At +2 two O are bonded, as a peroxide. The first starts lay within about 3.5 Å of the chosen O, and were followed wherever they relaxed to. At +1 one hole is trapped, within 4.2 Å of the chosen O, and may lie on other atoms. A single hole counts as trapped if two atoms have at least 0.45 of its spin in r²SCAN, by Hirshfeld's moments. r²SCAN tends to spread a hole, and to distort the film too little about it. It may find none where a hybrid would, and the hybrids' single points may bind one too weakly. That, or a missed form, would make the correlation energy U too low. So a hole was also relaxed in HSE06 directly, with the metals pushed back from one O near the defect, and the spin set there. It began from r²SCAN's lowest minimum, or from the form with no hole, and r²SCAN's starts may include its result. In \"HSE06, relaxed\", levels and comparisons between sites take the lower of the two forms, unless that hole went over 4.2 Å away. Where it's over 0.1 eV the lower, those comparisons leave out the other methods' values that involve this charge, as a film's means always do. They leave out those values in every method where HSE06's hole didn't stay at the defect, and r²SCAN's lies over 0.2 eV above one that spread or went elsewhere. A formation energy has the Fermi level at the same method's conduction edge and has Kumagai and Oba's correction for a charge's images. A level (q/q′) is the Fermi level at which those charges' lowest forms tie. Unless they say otherwise, levels are counted from the same method's conduction edge in the perfect cell, with its atoms at rest, so a positive one is in the band. The valence edge is that cell's highest filled level, and a level under it means that the holes would rather be in the band. Two charges' forms may lie at different places, and what is calculated from both then includes the energy of that move. A site that has no such form, as one that traps nothing, has no value. Two sites that lead to one form count once. The methods share their sites, so they can agree on a difference that is only the sites' scatter. At 30 sites of ten such defects in three compositions, r²SCAN's search was repeated with up to twice the starts and other random shakes. Of their 55 forms, 51 kept their energy within 0.05 eV. The other four differed by 0.3 to 0.5 eV (20 to 35% of r²SCAN's mean gap), two each way, so a search can miss a lower form. In cells four times as large, relaxed again in r²SCAN at the lower cutoff and with no new search, 55 formation energies moved by 0.13 eV, and 39 levels by 0.12 (root mean squares; both about 9% of that gap). Those of charged added O, of two holes and of two trapped electrons moved by up to 0.5. One lone hole spread further there. At the same structures, 16 r²SCAN levels differed in VASP by 0.04 eV, and 47 formation energies by 0.08 (root mean squares; 3 and 6% of that gap). From each method's conduction edge, 27 two-electron levels of added O, and of N, F or Cl in an O's place, lay on average 0.60 eV higher in r²SCAN than in the RPA with G₀W₀'s edge, and 0.42 higher in HSE06 (20 and 14% of G₀W₀'s gap). DD-PBE0's and HISS's differed from the RPA's by 2 and 4% of it (root mean squares). No energy or level of this defect in an amorphous film was compared with a measurement, so those and their trends with composition are unchecked. We found no sound measured energy of a peroxide of In, Ga or Zn. In crystals, the enthalpies of making Li₂O₂, SrO₂ and BaO₂ from their metals' oxides and O₂ were compared with measured ones, at 298 K and with r²SCAN's harmonic modes. HSE06's were too high by 0.29 eV for each added O (a root mean square; 49% of their size), which misses our bar of 0.2 eV, DD-PBE0's by 49%, HISS's by 41% and r²SCAN's by 27%. HSE06's changes between metals were off by 17% of the measured changes, within our bar of 50%. In crystalline β-Ga₂O₃ a spin resonance is put down to a hole that traps itself on one O, though that is disputed. r²SCAN's search found none there, which is a miss. HSE06's direct relaxation was added after that, and so doesn't count, but traps one, with its level 0.14 eV (3% of the gap) over the valence edge. HSE06's gap of amorphous InGaZnO₄ is 21% under measured ones, and DD-PBE0's and HISS's are 8 to 9% over."], "members": [{"member": "In:Ga:Zn = 1:0:5, cooled at 30 K/ps", "note": "Over 6 of 6 sites, with a standard error of about 0.05.", "HSE06, relaxed": 0.4}, {"member": "In:Ga:Zn = 0:1:5, cooled at 30 K/ps", "note": "Over 7 of 7 sites, with a standard error of about 0.06.", "HSE06, relaxed": 0.36}]}, {"quantity": "the mean over sites of the correlation energy U, which is the second electron's level less the first's, in eV", "methods_and_checks": ["Plane-wave PAW DFT in our DFT code, in periodic amorphous cells of about 72 metal atoms that a learned potential quenched and r²SCAN relaxed. r²SCAN found the structures, and the hybrids are single points there. DD-PBE0 has 1/ε∞ of exact exchange, and HISS is a double range-separated hybrid. Each site is an O that was chosen for having the largest share of its cell's highest filled level in r²SCAN. \"HSE06, relaxed\" is no single point, but has each structure converged again in HSE06. At each charge DFT relaxed starting structures about the site. Where a first round of those gave a form of the wanted sort, with an even number of electrons, a learned potential proposed more. The lowest form of that sort was taken, which needn't be the lowest in the cell. Where hops were searched, it then settled, step by step, into any lower minimum that it reaches with its charge kept, either over less than 0.2 eV or, if that minimum is no hop away, by a way no higher than its lowest hop. The film wasn't annealed about it. No atom comes or goes, and charge 0 is the perfect film. At +2 two O are bonded, as a peroxide. The first starts lay within about 3.5 Å of the chosen O, and were followed wherever they relaxed to. At +1 one hole is trapped, within 4.2 Å of the chosen O, and may lie on other atoms. A single hole counts as trapped if two atoms have at least 0.45 of its spin in r²SCAN, by Hirshfeld's moments. r²SCAN tends to spread a hole, and to distort the film too little about it. It may find none where a hybrid would, and the hybrids' single points may bind one too weakly. That, or a missed form, would make the correlation energy U too low. So a hole was also relaxed in HSE06 directly, with the metals pushed back from one O near the defect, and the spin set there. It began from r²SCAN's lowest minimum, or from the form with no hole, and r²SCAN's starts may include its result. In \"HSE06, relaxed\", levels and comparisons between sites take the lower of the two forms, unless that hole went over 4.2 Å away. Where it's over 0.1 eV the lower, those comparisons leave out the other methods' values that involve this charge, as a film's means always do. They leave out those values in every method where HSE06's hole didn't stay at the defect, and r²SCAN's lies over 0.2 eV above one that spread or went elsewhere. A formation energy has the Fermi level at the same method's conduction edge and has Kumagai and Oba's correction for a charge's images. A level (q/q′) is the Fermi level at which those charges' lowest forms tie. Unless they say otherwise, levels are counted from the same method's conduction edge in the perfect cell, with its atoms at rest, so a positive one is in the band. The valence edge is that cell's highest filled level, and a level under it means that the holes would rather be in the band. Two charges' forms may lie at different places, and what is calculated from both then includes the energy of that move. A site that has no such form, as one that traps nothing, has no value. Two sites that lead to one form count once. The methods share their sites, so they can agree on a difference that is only the sites' scatter. At 30 sites of ten such defects in three compositions, r²SCAN's search was repeated with up to twice the starts and other random shakes. Of their 55 forms, 51 kept their energy within 0.05 eV. The other four differed by 0.3 to 0.5 eV (20 to 35% of r²SCAN's mean gap), two each way, so a search can miss a lower form. In cells four times as large, relaxed again in r²SCAN at the lower cutoff and with no new search, 55 formation energies moved by 0.13 eV, and 39 levels by 0.12 (root mean squares; both about 9% of that gap). Those of charged added O, of two holes and of two trapped electrons moved by up to 0.5. One lone hole spread further there. At the same structures, 16 r²SCAN levels differed in VASP by 0.04 eV, and 47 formation energies by 0.08 (root mean squares; 3 and 6% of that gap). From each method's conduction edge, 27 two-electron levels of added O, and of N, F or Cl in an O's place, lay on average 0.60 eV higher in r²SCAN than in the RPA with G₀W₀'s edge, and 0.42 higher in HSE06 (20 and 14% of G₀W₀'s gap). DD-PBE0's and HISS's differed from the RPA's by 2 and 4% of it (root mean squares). No energy or level of this defect in an amorphous film was compared with a measurement, so those and their trends with composition are unchecked. We found no sound measured energy of a peroxide of In, Ga or Zn. In crystals, the enthalpies of making Li₂O₂, SrO₂ and BaO₂ from their metals' oxides and O₂ were compared with measured ones, at 298 K and with r²SCAN's harmonic modes. HSE06's were too high by 0.29 eV for each added O (a root mean square; 49% of their size), which misses our bar of 0.2 eV, DD-PBE0's by 49%, HISS's by 41% and r²SCAN's by 27%. HSE06's changes between metals were off by 17% of the measured changes, within our bar of 50%. In crystalline β-Ga₂O₃ a spin resonance is put down to a hole that traps itself on one O, though that is disputed. r²SCAN's search found none there, which is a miss. HSE06's direct relaxation was added after that, and so doesn't count, but traps one, with its level 0.14 eV (3% of the gap) over the valence edge. HSE06's gap of amorphous InGaZnO₄ is 21% under measured ones, and DD-PBE0's and HISS's are 8 to 9% over."], "members": [{"member": "In:Ga:Zn = 1:0:5, cooled at 30 K/ps", "note": "Over 6 of 6 sites, with a standard error of about 0.07.", "HSE06, relaxed": -0.52}, {"member": "In:Ga:Zn = 0:1:5, cooled at 30 K/ps", "note": "Over 7 of 7 sites, with a standard error of about 0.20.", "HSE06, relaxed": -0.73}]}, {"quantity": "the mean over sites of the formation energy at charge +2, in eV", "methods_and_checks": ["Plane-wave PAW DFT in our DFT code, in periodic amorphous cells of about 72 metal atoms that a learned potential quenched and r²SCAN relaxed. r²SCAN found the structures, and the hybrids are single points there. DD-PBE0 has 1/ε∞ of exact exchange, and HISS is a double range-separated hybrid. Each site is an O that was chosen for having the largest share of its cell's highest filled level in r²SCAN. \"HSE06, relaxed\" is no single point, but has each structure converged again in HSE06. At each charge DFT relaxed starting structures about the site. Where a first round of those gave a form of the wanted sort, with an even number of electrons, a learned potential proposed more. The lowest form of that sort was taken, which needn't be the lowest in the cell. Where hops were searched, it then settled, step by step, into any lower minimum that it reaches with its charge kept, either over less than 0.2 eV or, if that minimum is no hop away, by a way no higher than its lowest hop. The film wasn't annealed about it. No atom comes or goes, and charge 0 is the perfect film. At +2 two O are bonded, as a peroxide. The first starts lay within about 3.5 Å of the chosen O, and were followed wherever they relaxed to. At +1 one hole is trapped, within 4.2 Å of the chosen O, and may lie on other atoms. A single hole counts as trapped if two atoms have at least 0.45 of its spin in r²SCAN, by Hirshfeld's moments. r²SCAN tends to spread a hole, and to distort the film too little about it. It may find none where a hybrid would, and the hybrids' single points may bind one too weakly. That, or a missed form, would make the correlation energy U too low. So a hole was also relaxed in HSE06 directly, with the metals pushed back from one O near the defect, and the spin set there. It began from r²SCAN's lowest minimum, or from the form with no hole, and r²SCAN's starts may include its result. In \"HSE06, relaxed\", levels and comparisons between sites take the lower of the two forms, unless that hole went over 4.2 Å away. Where it's over 0.1 eV the lower, those comparisons leave out the other methods' values that involve this charge, as a film's means always do. They leave out those values in every method where HSE06's hole didn't stay at the defect, and r²SCAN's lies over 0.2 eV above one that spread or went elsewhere. A formation energy has the Fermi level at the same method's conduction edge and has Kumagai and Oba's correction for a charge's images. A level (q/q′) is the Fermi level at which those charges' lowest forms tie. Unless they say otherwise, levels are counted from the same method's conduction edge in the perfect cell, with its atoms at rest, so a positive one is in the band. The valence edge is that cell's highest filled level, and a level under it means that the holes would rather be in the band. Two charges' forms may lie at different places, and what is calculated from both then includes the energy of that move. A site that has no such form, as one that traps nothing, has no value. Two sites that lead to one form count once. The methods share their sites, so they can agree on a difference that is only the sites' scatter. At 30 sites of ten such defects in three compositions, r²SCAN's search was repeated with up to twice the starts and other random shakes. Of their 55 forms, 51 kept their energy within 0.05 eV. The other four differed by 0.3 to 0.5 eV (20 to 35% of r²SCAN's mean gap), two each way, so a search can miss a lower form. In cells four times as large, relaxed again in r²SCAN at the lower cutoff and with no new search, 55 formation energies moved by 0.13 eV, and 39 levels by 0.12 (root mean squares; both about 9% of that gap). Those of charged added O, of two holes and of two trapped electrons moved by up to 0.5. One lone hole spread further there. At the same structures, 16 r²SCAN levels differed in VASP by 0.04 eV, and 47 formation energies by 0.08 (root mean squares; 3 and 6% of that gap). From each method's conduction edge, 27 two-electron levels of added O, and of N, F or Cl in an O's place, lay on average 0.60 eV higher in r²SCAN than in the RPA with G₀W₀'s edge, and 0.42 higher in HSE06 (20 and 14% of G₀W₀'s gap). DD-PBE0's and HISS's differed from the RPA's by 2 and 4% of it (root mean squares). No energy or level of this defect in an amorphous film was compared with a measurement, so those and their trends with composition are unchecked. We found no sound measured energy of a peroxide of In, Ga or Zn. In crystals, the enthalpies of making Li₂O₂, SrO₂ and BaO₂ from their metals' oxides and O₂ were compared with measured ones, at 298 K and with r²SCAN's harmonic modes. HSE06's were too high by 0.29 eV for each added O (a root mean square; 49% of their size), which misses our bar of 0.2 eV, DD-PBE0's by 49%, HISS's by 41% and r²SCAN's by 27%. HSE06's changes between metals were off by 17% of the measured changes, within our bar of 50%. In crystalline β-Ga₂O₃ a spin resonance is put down to a hole that traps itself on one O, though that is disputed. r²SCAN's search found none there, which is a miss. HSE06's direct relaxation was added after that, and so doesn't count, but traps one, with its level 0.14 eV (3% of the gap) over the valence edge. HSE06's gap of amorphous InGaZnO₄ is 21% under measured ones, and DD-PBE0's and HISS's are 8 to 9% over."], "members": [{"member": "In:Ga:Zn = 1:0:5, cooled at 30 K/ps", "note": "Over 6 of 6 sites, with a standard error of about 0.16.", "r²SCAN": 2.42, "HSE06": 2.8, "DD-PBE0": 3.44, "HISS": 3.71, "HSE06, relaxed": 2.82}, {"member": "In:Ga:Zn = 0:1:5, cooled at 30 K/ps", "note": "Over 7 of 7 sites, with a standard error of about 0.15.", "r²SCAN": 3.13, "HSE06": 3.66, "DD-PBE0": 4.6, "HISS": 4.56, "HSE06, relaxed": 3.67}], "agreement": {"margin": 0.23, "all methods": {"on_each_member's_sign": {"agree": 2, "disagree": 0}, "on_each_pair's_order": {"agree": 1, "disagree": 0}}, "HSE06 against r²SCAN": {"on_each_member's_sign": {"agree": 2, "disagree": 0}, "on_each_pair's_order": {"agree": 1, "disagree": 0}, "mean_difference": 0.455, "mean_absolute_difference_as_percent_of_the_mean_size": 16.4, "mean_absolute_difference_in_changes_between_members_as_percent_of_their_mean_size": 21.1}, "DD-PBE0 against r²SCAN": {"on_each_member's_sign": {"agree": 2, "disagree": 0}, "on_each_pair's_order": {"agree": 1, "disagree": 0}, "mean_difference": 1.24, "mean_absolute_difference_as_percent_of_the_mean_size": 44.9, "mean_absolute_difference_in_changes_between_members_as_percent_of_their_mean_size": 63.4}, "HISS against r²SCAN": {"on_each_member's_sign": {"agree": 2, "disagree": 0}, "on_each_pair's_order": {"agree": 1, "disagree": 0}, "mean_difference": 1.36, "mean_absolute_difference_as_percent_of_the_mean_size": 49.0, "mean_absolute_difference_in_changes_between_members_as_percent_of_their_mean_size": 19.7}, "HSE06, relaxed against r²SCAN": {"on_each_member's_sign": {"agree": 2, "disagree": 0}, "on_each_pair's_order": {"agree": 1, "disagree": 0}, "mean_difference": 0.47, "mean_absolute_difference_as_percent_of_the_mean_size": 16.9, "mean_absolute_difference_in_changes_between_members_as_percent_of_their_mean_size": 19.7}}}, {"quantity": "the mean over sites of the formation energy at charge +1, in eV", "methods_and_checks": ["Plane-wave PAW DFT in our DFT code, in periodic amorphous cells of about 72 metal atoms that a learned potential quenched and r²SCAN relaxed. r²SCAN found the structures, and the hybrids are single points there. DD-PBE0 has 1/ε∞ of exact exchange, and HISS is a double range-separated hybrid. Each site is an O that was chosen for having the largest share of its cell's highest filled level in r²SCAN. \"HSE06, relaxed\" is no single point, but has each structure converged again in HSE06. At each charge DFT relaxed starting structures about the site. Where a first round of those gave a form of the wanted sort, with an even number of electrons, a learned potential proposed more. The lowest form of that sort was taken, which needn't be the lowest in the cell. Where hops were searched, it then settled, step by step, into any lower minimum that it reaches with its charge kept, either over less than 0.2 eV or, if that minimum is no hop away, by a way no higher than its lowest hop. The film wasn't annealed about it. No atom comes or goes, and charge 0 is the perfect film. At +2 two O are bonded, as a peroxide. The first starts lay within about 3.5 Å of the chosen O, and were followed wherever they relaxed to. At +1 one hole is trapped, within 4.2 Å of the chosen O, and may lie on other atoms. A single hole counts as trapped if two atoms have at least 0.45 of its spin in r²SCAN, by Hirshfeld's moments. r²SCAN tends to spread a hole, and to distort the film too little about it. It may find none where a hybrid would, and the hybrids' single points may bind one too weakly. That, or a missed form, would make the correlation energy U too low. So a hole was also relaxed in HSE06 directly, with the metals pushed back from one O near the defect, and the spin set there. It began from r²SCAN's lowest minimum, or from the form with no hole, and r²SCAN's starts may include its result. In \"HSE06, relaxed\", levels and comparisons between sites take the lower of the two forms, unless that hole went over 4.2 Å away. Where it's over 0.1 eV the lower, those comparisons leave out the other methods' values that involve this charge, as a film's means always do. They leave out those values in every method where HSE06's hole didn't stay at the defect, and r²SCAN's lies over 0.2 eV above one that spread or went elsewhere. A formation energy has the Fermi level at the same method's conduction edge and has Kumagai and Oba's correction for a charge's images. A level (q/q′) is the Fermi level at which those charges' lowest forms tie. Unless they say otherwise, levels are counted from the same method's conduction edge in the perfect cell, with its atoms at rest, so a positive one is in the band. The valence edge is that cell's highest filled level, and a level under it means that the holes would rather be in the band. Two charges' forms may lie at different places, and what is calculated from both then includes the energy of that move. A site that has no such form, as one that traps nothing, has no value. Two sites that lead to one form count once. The methods share their sites, so they can agree on a difference that is only the sites' scatter. At 30 sites of ten such defects in three compositions, r²SCAN's search was repeated with up to twice the starts and other random shakes. Of their 55 forms, 51 kept their energy within 0.05 eV. The other four differed by 0.3 to 0.5 eV (20 to 35% of r²SCAN's mean gap), two each way, so a search can miss a lower form. In cells four times as large, relaxed again in r²SCAN at the lower cutoff and with no new search, 55 formation energies moved by 0.13 eV, and 39 levels by 0.12 (root mean squares; both about 9% of that gap). Those of charged added O, of two holes and of two trapped electrons moved by up to 0.5. One lone hole spread further there. At the same structures, 16 r²SCAN levels differed in VASP by 0.04 eV, and 47 formation energies by 0.08 (root mean squares; 3 and 6% of that gap). From each method's conduction edge, 27 two-electron levels of added O, and of N, F or Cl in an O's place, lay on average 0.60 eV higher in r²SCAN than in the RPA with G₀W₀'s edge, and 0.42 higher in HSE06 (20 and 14% of G₀W₀'s gap). DD-PBE0's and HISS's differed from the RPA's by 2 and 4% of it (root mean squares). No energy or level of this defect in an amorphous film was compared with a measurement, so those and their trends with composition are unchecked. We found no sound measured energy of a peroxide of In, Ga or Zn. In crystals, the enthalpies of making Li₂O₂, SrO₂ and BaO₂ from their metals' oxides and O₂ were compared with measured ones, at 298 K and with r²SCAN's harmonic modes. HSE06's were too high by 0.29 eV for each added O (a root mean square; 49% of their size), which misses our bar of 0.2 eV, DD-PBE0's by 49%, HISS's by 41% and r²SCAN's by 27%. HSE06's changes between metals were off by 17% of the measured changes, within our bar of 50%. In crystalline β-Ga₂O₃ a spin resonance is put down to a hole that traps itself on one O, though that is disputed. r²SCAN's search found none there, which is a miss. HSE06's direct relaxation was added after that, and so doesn't count, but traps one, with its level 0.14 eV (3% of the gap) over the valence edge. HSE06's gap of amorphous InGaZnO₄ is 21% under measured ones, and DD-PBE0's and HISS's are 8 to 9% over."], "members": [{"member": "In:Ga:Zn = 1:0:5, cooled at 30 K/ps", "note": "Over 6 of 6 sites, with a standard error of about 0.08.", "HSE06, relaxed": 1.67}, {"member": "In:Ga:Zn = 0:1:5, cooled at 30 K/ps", "note": "Over 7 of 7 sites, with a standard error of about 0.06.", "HSE06, relaxed": 2.2}]}]}